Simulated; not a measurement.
{"formula": "BiAsS3", "space_group": "Pnma", "property": "Bader charges", "method": {"name": "r²SCAN+rVV10, with Bader's analysis of the density", "program": "our DFT code", "known_error": "In our tests on over 100 crystals, our DFT code's and VASP's mean charges of an element differed by 0.01 e in the median, and by about 0.3 e at most, in perchlorates, where our DFT code's match a calculation with all the electrons."}, "notes": ["A Bader charge is not an oxidation state: in a salt it's usually smaller, and in an alloy it also counts how the atoms share the space.", "Our own script averages the atoms' charges, and gives any maximum of the density on a bond between two like atoms of a non-metal or metalloid to those atoms.", "The values leave out spin–orbit coupling.", "The remaining notes are on the crystal's structure and ground state.", "The ground state's two gaps alone don't show whether spin–orbit coupling has inverted the bands.", "Without spin–orbit coupling, the gap in r²SCAN+rVV10 of a compound of Pb, Bi or Po can be far wider than the real one, as it is in PbTe and Bi₂Te₃.", "With spin–orbit coupling a gap in r²SCAN+rVV10 is usually too narrow, unless the bands are inverted, so it needn't be nearer the real one than the gap without."], "structure": {"cell": {"a": 7.889, "b": 9.791, "c": 6.417}, "sites": [["Bi", "4a", 0, 0, 0], ["As", "4c", 0.0192, 0.25, 0.483], ["S", "4c", 0.1103, 0.25, 0.8186], ["S", "8d", 0.1764, 0.0733, 0.3614]], "relaxed_in": "r²SCAN+rVV10", "starting_structure": "a calculated one from the Alexandria database"}, "values": {"mean_charges_e": {"Bi": 1.41, "As": 0.92, "S": -0.77}, "mean_basin_volumes_Å3": {"Bi": 22.5, "As": 19.9, "S": 27.2}}, "ground_state": {"method": "r²SCAN+rVV10", "program": "our DFT code", "energy_above_hull_meV_per_atom": 45, "magnetic_order": "none"}, "notes_on_the_results": {"notes": ["The remaining notes are on the crystal's structure and ground state.", "The crystal's relaxation began in space group Pna2_1 with 20 atoms in the primitive cell, and ended within 0.03 Å of the higher symmetry of space group Pnma."]}, "run_times": {"this_property": ["Our DFT code, r²SCAN+rVV10 single point with Bader charges (20 atoms, 72 k-points): 19 s on 16 vCPUs (AMD EPYC)."]}}